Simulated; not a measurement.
{"formula": "DyAl3C3", "space_group": "P6_3/mmc", "property": "band gap under pressure", "method": {"name": "r²SCAN, from cells of slightly less and more volume with the shape and atoms relaxed, at 0 K", "program": "our DFT code", "known_error": "In our tests of r²SCAN on nine mostly stiff crystals without moments, the gap's dE/d ln V was on average 1.0 eV from the measured one and its dE/dP 7 meV per GPa, though a soft crystal's error per GPa can be many times that; none of those tests used our PAW files with 4f in the core."}, "notes": ["With 4f held in the core, the band edges are those of the other electrons, and the real crystal may have a 4f level between them.", "The remaining notes are on the crystal's structure and ground state.", "Dy is calculated as trivalent, with its 4f electrons held in the core, so their moment and levels are left out. Its PAW file is pslibrary's, regenerated with an added f projector that was set by agreement with VASP."], "caution": "The crystal's structure or ground state is in some doubt; see the notes after the results.", "structure": {"cell": {"a": 3.419, "c": 17.266}, "sites": [["Dy", "2a", 0, 0, 0], ["Al", "2c", "1/3", "2/3", 0.25], ["Al", "4f", "1/3", "2/3", 0.6341], ["C", "2d", "1/3", "2/3", 0.75], ["C", "4f", "1/3", "2/3", 0.0933]], "relaxed_in": "r²SCAN", "starting_structure": "a calculated one from the Materials Project"}, "values": {"gap_slope_with_pressure_meV_per_GPa": -11.0, "gap_slope_with_log_volume_eV": 1.86, "least_direct_gap_slope_with_log_volume_eV": 2.09, "hydrostatic_bulk_modulus_GPa": 169}, "ground_state": {"method": "r²SCAN", "program": "our DFT code", "energy_above_hull_meV_per_atom": 0, "band_gap_eV": 0.12, "magnetic_order_without_4f_moments": "none"}, "notes_on_the_results": {"notes": ["With 1% less and more volume (steps of 0.01 in ln V), and the shape and atoms relaxed, the pressure changes by +1.73 and −1.66 GPa, which is a bulk modulus of 169 GPa. Each 1% of volume changes a by 0.32% and c by 0.36%.", "The r²SCAN gap changes by −19 meV when squeezed and by +18 meV when stretched, so dE/d ln V is 1.86 eV and dE/dP is −11.0 meV per GPa.", "The least direct gap changes by −21 meV when squeezed and by +21 meV when stretched, so its dE/d ln V is 2.09 eV and its dE/dP is −12.4 meV per GPa.", "The remaining notes are on the crystal's structure and ground state.", "In r²SCAN, a gap as narrow as this crystal's is often half the real one, or less."]}, "run_times": {"this_property": ["Our DFT code, r²SCAN relaxation in a fixed cell, 5 runs (14 atoms, 363 k-points): from 7 s (2 steps) to 11 s (1 step) on 16 vCPUs (AMD EPYC), summing to 43 s.", "Our DFT code, r²SCAN single point with band energies, 2 runs (14 atoms, 162 k-points, bands at 97 k-points): 5 to 8 s each on 16 vCPUs (AMD EPYC).", "Together these used 15 vCPU-minutes."]}}